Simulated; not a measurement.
{"formula": "VNiB2", "space_group": "Pnma", "property": "electric field gradients and quadrupole couplings", "method": {"name": "r²SCAN", "program": "our DFT code", "known_error": "In our tests on 74 crystals, 83 quadrupole couplings of various elements lay typically 10% from the measured ones, and within 25% four times in five, though small ones can be far off."}, "notes": ["The gradients are for atoms at rest. Vzz is the tensor's principal value of largest size. A coupling is the size of eQVzz/h, for the isotope's tabulated quadrupole moment Q (Stone, IAEA, INDC(NDS)-0833, 2021). A site's number counts its element's sites in the structure's order.", "The gradient at Ni is less sure than the known error says. In our repeats of gradients over 0.3 × 10²¹ V/m² that passed our other checks, our DFT code's and VASP's sizes differed by over a quarter at 17 of 48 sites of Ni and 12 of 44 of Ir, against 4% of all others."], "caution": "Some of these results are doubtful; see the notes after them.", "values": {"sites": {"V": {"Vzz_1e21_V_per_m2": 0.95, "asymmetry": 0.94, "isotope": "51V", "quadrupole_coupling_size_MHz": 1.19, "highest_NQR_line_MHz": 0.231}, "Ni": {"Vzz_1e21_V_per_m2": 2.36, "asymmetry": 0.57, "isotope": "61Ni", "quadrupole_coupling_size_MHz": 9.23, "highest_NQR_line_MHz": 4.86}, "B1": {"Vzz_1e21_V_per_m2": 0.5, "asymmetry": 0.34, "Vzz_axis": "at 81° to its shortest bond (to B)", "isotope": "11B", "quadrupole_coupling_size_MHz": 0.488, "highest_NQR_line_MHz": 0.249}, "B2": {"Vzz_1e21_V_per_m2": 0.38, "asymmetry": 0.41, "Vzz_axis": "at 82° to its shortest bond (to B)", "isotope": "11B", "quadrupole_coupling_size_MHz": 0.369, "highest_NQR_line_MHz": 0.19}}}, "structure": {"cell": {"a": 5.802, "b": 3.014, "c": 7.829}, "sites": [["V", "4c", 0.1282, 0.25, 0.1287], ["Ni", "4c", 0.4967, 0.25, 0.8821], ["B", "4c", 0.161, 0.25, 0.8351], ["B", "4c", 0.2477, 0.25, 0.427]], "relaxed_in": "r²SCAN", "starting_structure": "a calculated one from the Alexandria database"}, "ground_state": {"method": "r²SCAN", "program": "our DFT code", "energy_above_hull_meV_per_atom": 83, "magnetic_order": "none"}, "notes_on_the_results": {"notes": ["By Löwdin's projections, B1's p orbital along the axis of Vzz holds 0.92 electrons, and the two across it 0.93 each on average; B2's p orbital along the axis of Vzz holds 0.93 electrons, and the two across it 0.94 each on average. These counts move charge from anions to cations, so they compare only between sites with like neighbours, and to about 0.03 electron. In our tests an imbalance of under 0.2 electron followed the gradient poorly.", "At V and Ni, a coarser mesh of k-points may change the gradient by up to a quarter, or by 0.04 × 10²¹ V/m² where it is small.", "Where the asymmetry is near 1, Vzz's sign and axis say little."]}, "run_times": {"this_property": ["Our DFT code, r²SCAN single point with electric field gradients, 2 runs (16 atoms): 11 s (650 k-points) and 23 s (1,344 k-points) on 16 vCPUs (AMD EPYC).", "Our DFT code, r²SCAN single point (16 atoms, 650 k-points): 20 s on 16 vCPUs (AMD EPYC).", "Together these used 14 vCPU-minutes."]}}